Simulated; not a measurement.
{"formula": "C10H16N2O8Pd", "space_group": "P1", "property": "effective masses", "method": {"name": "r²SCAN+rVV10 without spin–orbit coupling or phonons, as the bare bands' conductivity masses, averaged over each edge's carriers at 300 K", "program": "The DFT code and BoltzTraP2 26.3.1"}, "notes": ["A carrier's mass is the harmonic mean over directions.", "The distance to the next band is the least at one k-point, among the states within 0.1 eV of the edge.", "A density-of-states mass gives the effective density of states at 300 K, and can lie under the conductivity mass where a band isn't parabolic.", "Values are capped at 50 mₑ. A heavier mass is only rough, and the interpolation's noise can make it far too light.", "Coordinates of k are in the reciprocal axes of the conventional cell.", "The remaining notes are on the crystal's structure and ground state.", "In a crystal of molecules, the gap in r²SCAN+rVV10 was typically 35 to 45% narrower than by G₀W₀ in our tests."], "caution": "Some of these results are doubtful; see the notes after them.", "structure": {"cell": {"a": 4.812, "b": 5.112, "c": 13.15, "alpha": 92.73, "beta": 100.62, "gamma": 104.94}, "sites": [["N", "1a", 0.0037, 0.0105, 0.0021], ["N", "1a", 0.1488, 0.4151, 0.8167], ["H", "1a", -0.0354, 0.2576, 0.7871], ["H", "1a", 0.0959, 0.8152, 0.1345], ["H", "1a", 0.1813, 0.1771, 0.0286], ["H", "1a", 0.2655, 0.8567, 0.5621], ["H", "1a", 0.2997, 0.3356, 0.8607], ["H", "1a", 0.3075, 0.4067, 0.3458], ["H", "1a", 0.4212, 0.4268, 0.7059], ["H", "1a", 0.5506, 0.1717, 0.4612], ["H", "1a", 0.5843, 0.0716, 0.12], ["H", "1a", 0.6195, 0.7242, 0.2502], ["H", "1a", 0.8379, 0.0829, 0.9636], ["H", "1a", 0.8821, 0.647, 0.6682], ["H", "1a", 0.9488, 0.2504, 0.1748], ["H", "1a", 0.8954, 0.3237, 0.6208], ["H", "1a", 0.9692, 0.9249, 0.3107], ["H", "1a", 0.9146, 0.6909, 0.4923], ["Pd", "1a", 0.0722, 0.7137, 0.9074], ["C", "1a", 0.0238, 0.5358, 0.6401], ["C", "1a", 0.1065, 0.656, 0.5426], ["C", "1a", 0.2393, 0.487, 0.4805], ["C", "1a", 0.278, 0.5414, 0.7305], ["C", "1a", 0.4579, 0.8318, 0.7684], ["C", "1a", 0.6173, 0.0923, 0.3263], ["C", "1a", 0.68, 0.603, 0.044], ["C", "1a", 0.76, 0.934, 0.264], ["C", "1a", 0.794, 0.0475, 0.1606], ["C", "1a", 0.9053, 0.8702, 0.0908], ["O", "1a", 0.2041, 0.5234, 0.3808], ["O", "1a", 0.3737, 0.3292, 0.5192], ["O", "1a", 0.4005, 0.9434, 0.8501], ["O", "1a", 0.458, 0.2285, 0.2858], ["O", "1a", 0.462, 0.5069, 0.0805], ["O", "1a", 0.6429, 0.9561, 0.7217], ["O", "1a", 0.6694, 0.07, 0.4268], ["O", "1a", 0.7362, 0.4856, 0.9635]], "relaxed_in": "r²SCAN+rVV10", "starting_structure": "a measured one from the Crystallography Open Database"}, "values": {"electron_mass_mₑ": 27, "electron_masses_by_direction_mₑ": {"at 7° from the normal to the ac plane": 11, "at 4° from a": "over 50", "normal to the ab plane": "over 50"}, "electron_density_of_states_mass_mₑ": 17, "effective_density_of_conduction_states_at_300_K_per_cm3": 1.7e+21, "conduction_bottom_at": "zone-boundary point k = (−0.5, 0.5, 0.5)", "distance_to_the_next_conduction_band_eV": 1.06, "hole_mass_mₑ": 15, "hole_masses_by_direction_mₑ": {"at 9° from a": 5.8, "at 6° from b": 42, "normal to the ab plane": "over 50"}, "hole_density_of_states_mass_mₑ": 10, "effective_density_of_valence_states_at_300_K_per_cm3": 8.3e+20, "valence_top_at": "zone-boundary point k = (0, 0.5, 0)", "distance_to_the_next_valence_band_eV": 0.17}, "ground_state": {"method": "r²SCAN+rVV10", "program": "dft", "energy_above_hull_meV_per_atom": 139, "magnetic_order": "none"}, "notes_on_the_results": {"notes": ["Electrons, whose edge lies at the zone-boundary point k = (−0.5, 0.5, 0.5): 11.2 mₑ at 7° from the normal to the ac plane, 50.0 at 4° from a and 4900 normal to the ab plane, with a harmonic mean of 27.4. Their density-of-states mass, with all bands and valleys, is 16.6 mₑ. At the edge's own wavevector, the next band lies 1.25 eV higher. Among the states within 0.1 eV of the edge, that vertical distance falls to about 1.06 eV.", "Holes, whose edge lies at the zone-boundary point k = (0, 0.5, 0): 5.84 mₑ at 9° from a, 42.0 at 6° from b and 16000 normal to the ab plane, with a harmonic mean of 15.4. Their density-of-states mass, with all bands and valleys, is 10.3 mₑ. At the edge's own wavevector, the next band lies 0.25 eV lower. Among the states within 0.1 eV of the edge, that vertical distance falls to about 0.17 eV.", "HSE06 puts the conduction bottom near k = (0.37, −0.43, 0.29), so the electrons' masses may differ from these."], "on_the_method": {"known_error": "We have no test on crystals of molecules or on bands as narrow as its electrons' and holes', whose masses depend strongly on the functional, and whose real carriers often hop as small polarons."}}, "run_times": {"this_property": ["r²SCAN+rVV10 single point with band energies, 5 runs (37 atoms, 36 k-points): from 11 s (bands at 1 k-point) to 44 s (bands at 320 k-points) on 16 vCPUs (AMD EPYC), summing to 2.1 min.", "BoltzTraP2, band interpolation and Boltzmann transport (37 atoms, 4 bands, 189 irreducible k-points): 3 s on 4 vCPUs (AMD EPYC).", "Together these used 34 vCPU-minutes."]}}